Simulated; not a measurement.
{"formula": "Sc8RhPd2", "space_group": "C2/m", "property": "orbital make-up of the electronic states", "method": {"name": "r²SCAN, with Löwdin's projections of the states", "program": "our DFT code", "known_error": "In our tests on 61 crystals, our DFT code and VASP agreed within 0.05 eV on a centre and 1 point on a share nine times in ten, but another choice of orbitals often changes a share by 10 to 60% of itself, and typically moves a centre by 0.1 eV, or by 0.3 for an early metal's d and 0.7 for a metal's p."}, "notes": ["Our DFT code projects the states on free atoms' orbitals, made orthogonal by Löwdin's method, and our own script averages over energy, so counts and shares are approximate.", "A shell's centre is the mean energy of the middle 80% of its filled states, over all its element's atoms, and its marks are the means around their 10% and 90% points. Its count includes its share of the bonds, so a formally empty shell has one too.", "Energies are from the Fermi level, and states are counted down to −12 eV, or −17 for Sc 3d. A shell may have gaps between its marks, so its centre is a mean and needn't be a level. Weight in a distant band can pull a mark far out, and the centre too.", "Densities of states are of both spins, and are converged to about 5%, except beside narrow peaks and in dips. Those at the Fermi level are averaged over about 0.1 eV, so beside a steep edge they take in its tail.", "The rest of the states lies in shells that aren't named, such as most elements' outer s, or in no orbital, as between the atoms. Most metals' empty p shells aren't projected on, so their neighbours' counts and shares take in part of that weight.", "The d shell of Sc is wide enough to take in part of the neighbours' states, so its weight in the filled states and at the Fermi level can be too high."], "values": {"filled_shells": {"Sc 3d": {"electrons_per_atom": 1.8, "centre_eV": -1.4, "lower_mark_eV": -3.6, "upper_mark_eV": -0.2}, "Rh 4d": {"electrons_per_atom": 8.4, "centre_eV": -2.94, "lower_mark_eV": -3.3, "upper_mark_eV": -2.5}, "Pd 4d": {"electrons_per_atom": 9.2, "centre_eV": -3.65, "lower_mark_eV": -4.0, "upper_mark_eV": -3.1}}, "states_at_the_fermi_level_per_eV_per_atom": 0.87, "mean_states_per_eV_per_atom_in_ranges_from_the_fermi_level": {"−1.5 to 0 eV": 0.75, "−0.3 to 0 eV": 1.22, "0 to 0.3 eV": 0.63, "0 to 1.5 eV": 1.31}, "shares_at_the_fermi_level_percent": {"Sc 3d": 72, "Pd 4d": 3, "Rh 4d": 1, "the rest": 24}, "states_at_the_fermi_level_per_eV_per_atom_of_its_element": {"Sc 3d": 0.86, "Rh 4d": 0.13, "Pd 4d": 0.12}}, "structure": {"cell": {"a": 15.891, "b": 4.777, "c": 6.373, "beta": 109.33}, "sites": [["Sc", "4i", 0.0964, 0, 0.4419], ["Sc", "4i", 0.1657, 0, 0.9642], ["Sc", "4i", 0.3042, 0, 0.7035], ["Sc", "4i", 0.4707, 0, 0.2096], ["Rh", "2a", 0, 0, 0], ["Pd", "4i", 0.3182, 0, 0.3049]], "relaxed_in": "r²SCAN", "starting_structure": "a calculated one from the Alexandria database"}, "ground_state": {"method": "r²SCAN", "program": "our DFT code", "energy_above_hull_meV_per_atom": 19, "magnetic_order": "none"}, "notes_on_the_results": {"notes": ["Within 1.5 eV of the Fermi level the density of states, per eV and atom and averaged over about 0.1 eV, is highest (2.25) at +1.15 eV. Within 1.5 eV of the Fermi level it is lowest (0.40) at −1.45 eV."]}, "run_times": {"this_property": ["Our DFT code, r²SCAN single point with density of states (11 atoms, 384 k-points, 2,475-point k-mesh for the density of states): 91 s on 16 vCPUs (AMD EPYC)."]}}